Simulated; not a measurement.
{"formula": "BaSr2MoN4", "space_group": "Pmn2_1", "property": "Raman spectrum", "method": {"name": "harmonic modes at Γ, from force constants, Born charges and Raman tensors by perturbation theory in r²SCAN, with Placzek's formula for a powder's areas at 532 nm and 300 K, off resonance", "program": "The DFT code, with our own scripts for the modes, their symmetries and their areas", "known_error": "In our tests on 40 insulators, half of 110 measured Raman lines were met within 1.4%, and nine in ten within 7%; the line of largest area was the one that is measured strongest in 8 of 10 crystals (whose spectra we took from memory), and no efficiency was set against a measured one."}, "notes": ["Strongest means of largest area. Widths aren't calculated, and a narrow line may stand taller.", "Only a few kinds of bond are examined in naming a mode's motion, so it may also stretch others.", "Polar modes are given at their transverse frequencies, with only the Raman area that is scattered within about 15 cm⁻¹ of those. Their longitudinal and oblique waves scatter at other frequencies, and are left out of the lines, the total and the shares.", "Stability away from Γ wasn't calculated.", "The remaining notes are on the crystal's structure and ground state.", "The gap in r²SCAN is typically 20 to 30% too narrow, by our tests."], "caution": "Some of these results are doubtful; see the notes after them.", "values": {"lines_allowed_by_symmetry": 45, "strongest_line_cm-1": 369, "strongest_line_percent_of_area": 12, "strongest_line_efficiency_1e-9_per_cm_per_sr": 180, "total_efficiency_1e-9_per_cm_per_sr": 1500, "lines": [{"frequency_cm-1": 57, "symmetry": "A2", "area_percent_of_strongest": 17, "kinetic_energy_and_motion": "Ba 61%"}, {"frequency_cm-1": 67, "symmetry": "A1", "area_percent_of_strongest": 29, "kinetic_energy_and_motion": "Ba 69%, Sr 19%"}, {"frequency_cm-1": 67, "symmetry": "A2", "area_percent_of_strongest": "<1", "kinetic_energy_and_motion": "Sr 74%, N 16%"}, {"frequency_cm-1": 82, "symmetry": "B2", "area_percent_of_strongest": 7, "kinetic_energy_and_motion": "Ba 87%"}, {"frequency_cm-1": 94, "symmetry": "B1", "area_percent_of_strongest": 10, "kinetic_energy_and_motion": "Sr 46%, Ba 41%"}, {"frequency_cm-1": 108, "symmetry": "B2", "area_percent_of_strongest": 4, "kinetic_energy_and_motion": "Mo 35%, Ba 28%, Sr 19%"}, {"frequency_cm-1": 110, "symmetry": "A2", "area_percent_of_strongest": 9, "kinetic_energy_and_motion": "Sr 86%"}, {"frequency_cm-1": 110, "symmetry": "A1", "area_percent_of_strongest": 30, "kinetic_energy_and_motion": "Ba 58%, Sr 20%"}, {"frequency_cm-1": 119, "symmetry": "A1", "area_percent_of_strongest": 18, "kinetic_energy_and_motion": "Sr 39%, Mo 28%, Ba 17%"}, {"frequency_cm-1": 122, "symmetry": "B1", "area_percent_of_strongest": 4, "kinetic_energy_and_motion": "Sr 76%, Ba 20%"}, {"frequency_cm-1": 123, "symmetry": "B2", "area_percent_of_strongest": 6, "kinetic_energy_and_motion": "Ba 33%, Sr 28%, N 22%"}, {"frequency_cm-1": 134, "symmetry": "A2", "area_percent_of_strongest": 18, "kinetic_energy_and_motion": "Sr 53%, Mo 22%, N 19%"}, {"frequency_cm-1": 143, "symmetry": "B1", "area_percent_of_strongest": 4, "kinetic_energy_and_motion": "Sr 93%"}, {"frequency_cm-1": 151, "symmetry": "A1", "area_percent_of_strongest": 37, "kinetic_energy_and_motion": "Sr 62%, Mo 21%"}, {"frequency_cm-1": 155, "symmetry": "B2", "area_percent_of_strongest": 2, "kinetic_energy_and_motion": "Sr 77%"}, {"frequency_cm-1": 162, "symmetry": "B1", "area_percent_of_strongest": 13, "kinetic_energy_and_motion": "N 38%, Mo 32%, Sr 22%"}, {"frequency_cm-1": 164, "symmetry": "A2", "area_percent_of_strongest": 56, "kinetic_energy_and_motion": "Sr 55%, Mo 16%, Ba 15%"}, {"frequency_cm-1": 182, "symmetry": "A1", "area_percent_of_strongest": 28, "kinetic_energy_and_motion": "Sr 65%"}, {"frequency_cm-1": 187, "symmetry": "B2", "area_percent_of_strongest": 10, "kinetic_energy_and_motion": "Sr 59%, Mo 23%"}, {"frequency_cm-1": 196, "symmetry": "A1", "area_percent_of_strongest": 23, "kinetic_energy_and_motion": "Sr 47%, Mo 35%"}, {"frequency_cm-1": 209, "symmetry": "B2", "area_percent_of_strongest": 6, "kinetic_energy_and_motion": "Sr 57%, Mo 32%"}, {"frequency_cm-1": 237, "symmetry": "B2", "area_percent_of_strongest": 1, "kinetic_energy_and_motion": "N 80%; turns MoN₄ groups"}, {"frequency_cm-1": 251, "symmetry": "A1", "area_percent_of_strongest": 18, "kinetic_energy_and_motion": "N 82%; turns MoN₄ groups"}, {"frequency_cm-1": 259, "symmetry": "B1", "area_percent_of_strongest": "<1", "kinetic_energy_and_motion": "N 66%, Sr 19%, Mo 15%; turns MoN₄ groups"}, {"frequency_cm-1": 264, "symmetry": "A2", "area_percent_of_strongest": 3, "kinetic_energy_and_motion": "N 75%, Mo 23%; turns MoN₄ groups"}, {"frequency_cm-1": 289, "symmetry": "A2", "area_percent_of_strongest": 2, "kinetic_energy_and_motion": "N 84%; turns MoN₄ groups"}, {"frequency_cm-1": 333, "symmetry": "B1", "area_percent_of_strongest": 16, "kinetic_energy_and_motion": "N 97%; turns MoN₄ groups"}, {"frequency_cm-1": 369, "symmetry": "A1", "area_percent_of_strongest": 100, "kinetic_energy_and_motion": "N 98%; bends MoN₄ groups"}, {"frequency_cm-1": 379, "symmetry": "A1", "area_percent_of_strongest": 31, "kinetic_energy_and_motion": "N 81%, Mo 18%; bends MoN₄ groups"}, {"frequency_cm-1": 395, "symmetry": "B2", "area_percent_of_strongest": 6, "kinetic_energy_and_motion": "N 80%, Mo 19%; bends MoN₄ groups"}, {"frequency_cm-1": 401, "symmetry": "B1", "area_percent_of_strongest": 26, "kinetic_energy_and_motion": "N 93%; bends MoN₄ groups"}, {"frequency_cm-1": 405, "symmetry": "A2", "area_percent_of_strongest": 90, "kinetic_energy_and_motion": "N 95%; bends MoN₄ groups"}, {"frequency_cm-1": 410, "symmetry": "B2", "area_percent_of_strongest": 45, "kinetic_energy_and_motion": "N 97%; bends MoN₄ groups"}, {"frequency_cm-1": 426, "symmetry": "B2", "area_percent_of_strongest": 16, "kinetic_energy_and_motion": "N 88%; bends MoN₄ groups"}, {"frequency_cm-1": 437, "symmetry": "A1", "area_percent_of_strongest": 5, "kinetic_energy_and_motion": "N 93%; bends MoN₄ groups"}, {"frequency_cm-1": 481, "symmetry": "B1", "area_percent_of_strongest": 57, "kinetic_energy_and_motion": "N 95%; bends MoN₄ groups"}, {"frequency_cm-1": 483, "symmetry": "A2", "area_percent_of_strongest": 14, "kinetic_energy_and_motion": "N 96%; bends MoN₄ groups"}, {"frequency_cm-1": 637, "symmetry": "B1", "area_percent_of_strongest": 1, "kinetic_energy_and_motion": "N 80%, Mo 20%; stretches Mo–N antisymmetrically"}, {"frequency_cm-1": 647, "symmetry": "A1", "area_percent_of_strongest": 7, "kinetic_energy_and_motion": "N 81%, Mo 19%; stretches Mo–N antisymmetrically"}, {"frequency_cm-1": 665, "symmetry": "A1", "area_percent_of_strongest": 3, "kinetic_energy_and_motion": "N 83%, Mo 17%; stretches Mo–N antisymmetrically"}, {"frequency_cm-1": 686, "symmetry": "B2", "area_percent_of_strongest": 3, "kinetic_energy_and_motion": "N 83%, Mo 17%; stretches Mo–N antisymmetrically"}, {"frequency_cm-1": 700, "symmetry": "A2", "area_percent_of_strongest": "<1", "kinetic_energy_and_motion": "N 82%, Mo 17%; stretches Mo–N antisymmetrically"}, {"frequency_cm-1": 707, "symmetry": "B2", "area_percent_of_strongest": 1, "kinetic_energy_and_motion": "N 86%; stretches Mo–N antisymmetrically"}, {"frequency_cm-1": 847, "symmetry": "A1", "area_percent_of_strongest": 33, "kinetic_energy_and_motion": "N 100%; stretches Mo–N symmetrically"}, {"frequency_cm-1": 847, "symmetry": "B2", "area_percent_of_strongest": 4, "kinetic_energy_and_motion": "N 99%; stretches Mo–N symmetrically"}], "optical_modes_by_where_symmetry_allows_them": {"Raman": "10A2", "Raman and infrared": "13A1 + 9B1 + 13B2"}, "mean_electronic_permittivity": 5.01}, "structure": {"cell": {"a": 8.164, "b": 6.76, "c": 5.87}, "sites": [["Ba", "2a", 0, 0.1466, 0], ["Sr", "4b", 0.2439, 0.3244, 0.4931], ["Mo", "2a", 0, 0.8122, 0.4666], ["N", "2a", 0, 0.0862, 0.5237], ["N", "2a", 0, 0.7944, 0.1519], ["N", "4b", 0.1937, 0.6887, 0.5668]], "relaxed_in": "r²SCAN", "starting_structure": "a calculated one from the Alexandria database"}, "ground_state": {"method": "r²SCAN", "program": "dft", "energy_above_hull_meV_per_atom": 80, "magnetic_order": "none"}, "notes_on_the_results": {"notes": ["The line at 405 cm⁻¹ is 90% as strong as the strongest, so a small error could make them change places.", "In the vibration at 369 cm⁻¹, with the largest move of an atom taken as 0.1 Å, the first-order changes of length include −0.02 to +0.04 Å for Sr–N (2.43 to 2.57 Å long, and changing most at 2.56) and −0.09 to +0.08 Å for Ba–N (2.54 to 2.83 Å long, and changing most at 2.77).", "For the three strongest lines, the sites with at least 15% of the kinetic energy are: N3 (73%) and N2 (21%) in the A1 line at 369 cm⁻¹; N1 (54%) and N3 (39%) in the A2 line at 405 cm⁻¹; N2 (87%) in the B1 line at 481 cm⁻¹. An element's sites are numbered in the structure's order.", "With a least direct gap of only 2.58 eV in r²SCAN, the Raman strengths are rough, and in our test a gap of 1.2 eV gave ZnO the wrong strongest line. They grow fast as a gap narrows, so any error in the gap shows in them, and a laser of 2.33 eV that is near the real gap, or above it, gives other strengths, by resonance."]}, "run_times": {"this_property": ["r²SCAN DFPT Γ-point phonons, permittivity and Born charges with their ground state (16 atoms, 48 k-points, further k-points of its own for the field's response): 59 s on 16 vCPUs (Intel Xeon).", "r²SCAN DFPT Raman tensors and χ⁽²⁾ with their ground state (16 atoms, 48 k-points, further k-points of its own for the field's response): 7.0 min on 16 vCPUs (Intel Xeon).", "Together these used 2.1 vCPU-hours."]}}